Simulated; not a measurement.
{"formula": "TlPbNpBr6", "space_group": "P-31c", "property": "relaxed structure and formation energy", "method": {"name": "r²SCAN+U (U = 1 eV on Np)", "program": "dft", "known_error": "On 18 oxides and halides of Np and Pu in our tests, each left out of the fit of its elements' energies, it missed measured formation enthalpies by 0.04 eV per atom on average, but, partly against estimated enthalpies, it put some halides 0.05 to 0.27 too low."}, "notes": ["A learned potential took the relaxation's first steps, and DFT finished it. No distortion of lower symmetry was looked for, except any that an order of spins or orbitals brings, so the crystal may be unstable against one.", "The values with spin–orbit coupling rest on a further run, with no atom moved and the spins started along c. All the others leave it out. Without spin–orbit coupling, the formation energy of a compound of Pb or Bi is probably too low.", "The hull is built from a list of measured and predicted phases of these elements, in the same method. Most of those were relaxed by a learned potential and then loosely by DFT, which in a few left the potential's cell as it was.", "The energies of the metals with a U, and of O₂, F₂ and Cl₂, each have a shift that is fitted to measured formation enthalpies.", "In our tests on halides, partly against estimated enthalpies, the method favoured trivalent Np too much, by up to 0.25 eV per atom, which bears on the energy above the hull.", "The formation energy is relative to hcp Tl, fcc Pb, Np's fitted energy and solid Br₂.", "Our list of phases has no other structure of this formula, so none was compared.", "The moments on neptunium are the spins alone, without the orbital moment, which opposes the spin and is usually as large or larger. The real moments on neptunium, and their order, may be quite different, or they may vanish.", "Neptunium has no stable isotope, so this crystal is radioactive.", "The formation energy isn't corrected for spin–orbit coupling.", "In our tests on NpO₂ and PuO₂, the gap in r²SCAN+U was 0.9 to 1.4 eV too narrow (against the measured gaps in McCleskey et al., J. Appl. Phys. 113, 013515, 2013).", "With spin–orbit coupling a gap in r²SCAN+U is usually too narrow, so it needn't be nearer the real one than the gap without.", "r²SCAN+U can choose the wrong magnetic order, or give one to a crystal that really has none."], "caution": "Some of these results are doubtful; see the notes after them.", "structure": {"cell": {"a": 7.762, "c": 13.777}, "sites": [["Tl", "2b", 0, 0, 0], ["Pb", "2c", "1/3", "2/3", 0.25], ["Np", "2d", "2/3", "1/3", 0.25], ["Br", "12i", 0.0111, 0.3673, 0.631]], "relaxed_in": "r²SCAN+U (U = 1 eV on Np)", "before_relaxation": {"source": "a calculated one from the Alexandria database", "space_group": "P-31c", "cell": {"a": 7.748, "c": 14.128}, "sites": [["Tl", "2b", 0, 0, 0], ["Pb", "2c", "1/3", "2/3", 0.25], ["Np", "2d", "2/3", "1/3", 0.25], ["Br", "12i", 0.0155, 0.3699, 0.6332]]}}, "values": {"formation_energy_eV_per_atom": -1.431, "energy_above_hull_meV_per_atom": 38, "band_gap_eV": 2.75, "gap_is_direct": true, "least_direct_gap_eV": 2.75, "density_g_per_cm3": 5.21, "volume_Å3_per_atom": 39.93, "magnetic_order": "ferromagnetic", "kind_of_order_is_decided_in_this_method": false, "net_moment_μB_per_formula_unit": 4.0, "band_gap_with_spin_orbit_eV": 2.25, "dimensions_of_bonding": 3, "is_polar": false, "nearest_neighbours_Å": {"Np–Br": 2.92, "Pb–Br": 3.03, "Tl–Br": 3.34}, "neighbours": {"Tl": "6 Br at 3.34 Å [TlBr₆ octahedron, angles 86 to 94°]", "Pb": "6 Br at 3.03 Å [PbBr₆ octahedron, angles 80 to 94°]", "Np": "6 Br at 2.92 Å [NpBr₆ octahedron, angles 84 to 93°]", "Br": "1 Np at 2.92 Å, 1 Pb at 3.03 Å and 1 Tl at 3.34 Å"}, "lowest_mixture_of_other_formulas": [{"formula": "TlPb2Br5", "space_group": "P2_1/c", "share_of_atoms": 0.444, "formation_energy_eV_per_atom": -1.065, "structure_is_from": "the Materials Project"}, {"formula": "NpBr3", "space_group": "P6_3/m", "share_of_atoms": 0.333, "formation_energy_eV_per_atom": -1.975, "structure_is_from": "the Materials Project"}, {"formula": "Tl2NpBr5", "space_group": "Pnma", "share_of_atoms": 0.222, "formation_energy_eV_per_atom": -1.516, "structure_is_by_analogy": true}], "energy_above_that_mixture_meV_per_atom": 38}, "notes_on_the_results": {"notes": ["Through its 6 Br, Tl shares corners with 6 Pb and 6 Np. Through its 6 Br, Pb shares edges with 3 Np, and corners with 6 Tl. Through its 6 Br, Np shares edges with 3 Pb, and corners with 6 Tl.", "The magnetic order is undecided, since the lowest states are too close to rank with confidence. The spins lie 7.8 Å or more apart and hardly couple, so they would be paramagnetic at all but the lowest temperatures.", "Occupations of the f shells' natural orbitals, out of 1 for each spin, with U = 1 eV on Np: Np, majority 1.00 × 4, 0.04, 0.02 × 2 and minority 0.04, 0.03 × 2, 0.01 × 3, 0.00. These 5f orbitals are found without spin–orbit coupling, which would mix them, so the real states are combinations of them.", "The electrons with a U may settle in several states, and this is the lowest that a search found in this cell.", "The band gap is direct, at M. Both edges of the gap belong to the majority spin. The conduction bands are as low at a point near k = (0.67, −0.33, 0.33), to within 0.01 eV. Here k is in the reciprocal axes of the conventional cell."]}, "run_times": {"relaxation_and_ground_state": ["The learned potential PET-OMat, first guess at the structure, which DFT may not use (18 atoms): 9 s on 4 vCPUs (AMD EPYC).", "r²SCAN+U single point, 7 runs (18 atoms, spin-polarised): from 47 s (12 k-points, light settings) to 3.9 min (18 k-points) on 4 vCPUs (Intel Xeon), summing to 11 min.", "r²SCAN+U single point, 4 runs (36 atoms, spin-polarised, light settings): from 33 s (9 k-points) to 67 s (16 k-points) on 16 vCPUs, summing to 3.4 min.", "r²SCAN+U search for the lowest filling of the orbitals, 2 runs (18 atoms, spin-polarised, light settings): 32 s (2×2×2 k-mesh) and 73 s (4 k-points) on 4 vCPUs (Intel Xeon).", "r²SCAN+U relaxation, 3 runs (18 atoms, spin-polarised): from 96 s (75 k-points, 2 steps) to 2.9 min (18 k-points, 10 steps) on 16 vCPUs (Intel Xeon), summing to 6.3 min.", "r²SCAN+U single point with band energies, 3 runs (18 atoms, spin-polarised): from 33 s (75 k-points, bands at 24 k-points) to 82 s (75 k-points, bands at 31 k-points) on 16 vCPUs, summing to 2.8 min.", "r²SCAN+U+SOC single point with band energies, 2 runs (18 atoms, 12 k-points): 5.4 min (bands at 13 k-points) and 17 min (with a search for the band edges over many further k-points) on 16 vCPUs (Intel Xeon).", "Together these used 10 vCPU-hours."]}}